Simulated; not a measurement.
{"formula": "SrTaO2N", "space_group": "Pmc2_1", "property": "band gap under pressure", "method": {"name": "r²SCAN, from cells of slightly less and more volume with the shape and atoms relaxed, at 0 K", "program": "dft", "known_error": "In our tests of r²SCAN on nine mostly stiff crystals without moments, the gap's dE/d ln V was on average 1.0 eV from the measured one and its dE/dP 7 meV per GPa, though a soft crystal's error per GPa can be many times that."}, "notes": ["The slopes leave out spin–orbit coupling, which can change them.", "The remaining notes are on the crystal's structure and ground state.", "The gap in r²SCAN is typically 20 to 30% too narrow, by our tests."], "caution": "Some of these results are doubtful; see the notes after them.", "values": {"gap_slope_with_pressure_meV_per_GPa": null, "gap_slope_with_log_volume_eV": null, "least_direct_gap_slope_with_log_volume_eV": null, "hydrostatic_bulk_modulus_GPa": 161}, "structure": {"cell": {"a": 3.973, "b": 5.775, "c": 5.77}, "sites": [["Sr", "2a", 0, 0.2352, 0], ["Ta", "2b", 0.5, 0.2665, 0.499], ["O", "2a", 0, 0.2288, 0.4699], ["O", "2b", 0.5, 0.015, 0.2035], ["N", "2b", 0.5, 0.4894, 0.7396]], "relaxed_in": "r²SCAN", "starting_structure": "a calculated one from the Alexandria database"}, "ground_state": {"method": "r²SCAN", "program": "dft", "energy_above_hull_meV_per_atom": 0, "band_gap_eV": 1.59, "band_gap_with_spin_orbit_eV": 1.54, "magnetic_order": "none"}, "notes_on_the_results": {"notes": ["With 2% less and more volume (steps of 0.02 in ln V), and the shape and atoms relaxed, the pressure changes by +3.52 and −2.94 GPa, which is a bulk modulus of 161 GPa. Each 1% of volume changes a by 0.17%, b by 0.37% and c by 0.45%.", "The r²SCAN gap changes by −163 meV when squeezed and by +194 meV when stretched. Those make no single slope. The squeezed side alone gives a dE/d ln V of 8.13 eV and the stretched side 9.72, and neither counts as a result.", "The least direct gap changes by −160 meV when squeezed and by +191 meV when stretched. Those make no single slope. The squeezed side alone gives a dE/d ln V of 7.98 eV and the stretched side 9.54, and neither counts as a result."]}, "run_times": {"this_property": ["r²SCAN relaxation in a fixed cell, 8 runs (10 atoms, 280 k-points): from 12 s (4 steps) to 25 s (7 steps) on 16 vCPUs (Intel Xeon), summing to 2.7 min.", "r²SCAN single point with band energies, 3 runs (10 atoms, 72 k-points): from 12 s (bands at 36 k-points) to 16 s (bands at 55 k-points) on 4 vCPUs (Intel Xeon), summing to 40 s.", "Together these used 46 vCPU-minutes."]}}